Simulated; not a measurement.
{"formula": "FePdCl6", "space_group": "C2/c", "property": "magnetic ground state among collinear orders", "method": {"name": "r²SCAN+U+rVV10 (U = 2.5 eV on Fe)", "program": "dft", "known_error": "On oxides and halides with a U in our tests, it told rightly whether a magnet has a net moment or is an antiferromagnet in 158 of 184, missed measured ordered moments by 0.3 μB on average, and gave an order to 10 of 11 that really have none. Its competing phases and elements may have used any of our builds. Put on one zero, their energies agreed within 0.13 meV per atom in nine of ten, but about one magnetic run in fifty ended in another state."}, "notes": ["The moments are spins alone, and a site's is that within a sphere whose radius is about 0.4 of its atom's shortest bond.", "A label such as Cl1 counts that element's sites, in the structure's order."], "caution": "Some of these results are doubtful; see the notes after them.", "values": {"magnetic_order": "antiferromagnetic", "kind_of_order_is_decided_in_this_method": true, "net_moment_μB_per_formula_unit": 0.0, "site_moments_μB": {"Fe": [4.02, -4.02], "Pd": [0.53, -0.53], "Cl1": [0.08, -0.08], "Cl2": [0.12, -0.12], "Cl3": [0.26, -0.26]}, "list_of_orders": [{"order": "the ground state's order (spins opposed in none of the Fe–Pd pairs at 3.50 Å, all at 3.53 Å and none of the Fe–Fe pairs at 5.76 Å)", "energy_meV_per_magnetic_atom": -6.3}, {"order": "spins opposed in none of the Fe–Pd pairs at 3.50 Å, all at 3.53 Å and half of the Fe–Fe pairs at 5.76 Å", "energy_meV_per_magnetic_atom": -6.1}, {"order": "spins opposed in none of the Fe–Pd pairs at 3.50 Å, all at 3.53 Å and all of the Fe–Fe pairs at 5.76 Å", "energy_meV_per_magnetic_atom": -6.0}, {"order": "parallel spins", "energy_meV_per_magnetic_atom": 0}, {"order": "spins opposed in all of the Fe–Pd pairs at 3.50 Å, all at 3.53 Å and all of the Fe–Fe pairs at 5.76 Å", "energy_meV_per_magnetic_atom": 8.5}, {"order": "Fe opposed to Pd (spins opposed in all of the Fe–Pd pairs at 3.50 Å, all at 3.53 Å and none of the Fe–Fe pairs at 5.76 Å)", "energy_meV_per_magnetic_atom": 10.4}]}, "structure": {"cell": {"a": 6.169, "b": 10.374, "c": 11.494, "beta": 92.26}, "sites": [["Fe", "4e", 0, 0.0086, 0.25], ["Pd", "4e", 0, 0.6688, 0.25], ["Cl", "8f", 0.149, 0.1672, 0.8667], ["Cl", "8f", 0.1768, 0.4892, 0.8648], ["Cl", "8f", 0.1669, 0.1569, 0.376]], "relaxed_in": "r²SCAN+U+rVV10 (U = 2.5 eV on Fe)", "starting_structure": "a calculated one from the Open Quantum Materials Database"}, "ground_state": {"method": "r²SCAN+U+rVV10", "program": "dft", "energy_above_hull_meV_per_atom": 10}, "notes_on_the_results": {"notes": ["By their coarse meshes of k-points, the list's energies can be several meV off.", "Spins are parallel out to 3.50 Å, and opposed in all of the Fe–Pd pairs at 3.53 Å. The spins form (010) layers 1.8 Å apart, three up and three down.", "This is the lowest state found from 19 collinear starts. The list's distances and energies, per Fe or Pd atom, are from rougher runs with fewer k-points, on the structure relaxed from parallel spins. With the two compared states relaxed and with the full k-points, this state lies 6.7 meV per Fe or Pd atom below parallel spins. The list leaves out further states, from −3.2 up.", "The crystal has moments on Pd, which has no U, and in our tests on such compounds the gap in r²SCAN+U+rVV10 was typically a third of HSE06's."]}}